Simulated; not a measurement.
{"formula": "LaBi3Mn4O12", "space_group": "Pm", "property": "orbital make-up of the electronic states", "method": {"name": "r²SCAN+U (U = 1.7 eV on Mn), with Löwdin's projections of the states", "program": "our DFT code", "known_error": "In our tests on eleven compounds of Cr to Ni, VASP's U, which acts on other orbitals than our DFT code's, gave the d states 1 to 9 points more of the valence edge, in one made the lowest empty state another band's, and moved the d states' centre up by up to 0.4 eV and the anion's p down by up to 0.6 in the five where those were compared, while another choice of orbitals often changes a share by 10 to 60% of itself."}, "notes": ["Our DFT code projects the states on free atoms' orbitals, made orthogonal by Löwdin's method, and our own script averages over energy, so counts and shares are approximate.", "A shell's centre is the mean energy of the middle 80% of its filled states, over all its element's atoms, and its marks are the means around their 10% and 90% points. Its count includes its share of the bonds, so a formally empty shell has one too.", "What a shell has below the lowest energy that is counted, as in the 2s bands of N, O and F, is left out, so its count can be short.", "Energies are from the valence-band top, and states are counted down to −12 eV, or −17 for Bi 6s. A shell may have gaps between its marks, so its centre is a mean and needn't be a level. Weight in a distant band can pull a mark far out, and the centre too.", "The U lowers the filled states of the shell that it acts on and raises the empty ones, so these figures depend on its size.", "The shares of the highest filled and the lowest empty state are means over any states that are degenerate with them. Those within 0.3 eV can differ, since a flatter band nearby can outweigh that state.", "The rest of the states lies in shells that aren't named, such as most elements' outer s, or in no orbital, as between the atoms. Most metals' empty p shells aren't projected on, so their neighbours' counts and shares take in part of that weight.", "The d shell of La is wide enough to take in part of the neighbours' states, so its weight in the filled states can be too high.", "The f shell of La is empty in the free atom, so its count is mixed in from other states, and its weight in the filled states depends much on the projection.", "These states are calculated without spin–orbit coupling, which would split Bi 6p.", "The remaining notes are on the crystal's structure and ground state.", "In our tests on oxides, the gap in r²SCAN with a U missed measured ones by 0.5 eV on average, and was about as often too wide as too narrow.", "r²SCAN+U can choose the wrong magnetic order, or give one to a crystal that really has none."], "caution": "The crystal's structure or ground state is in some doubt; see the notes after the results.", "values": {"filled_shells": {"La 5d": {"electrons_per_atom": 1.2, "centre_eV": -4.04, "lower_mark_eV": -6.2, "upper_mark_eV": -2.1}, "La 4f": {"electrons_per_atom": 0.2, "centre_eV": -2.97, "lower_mark_eV": -5.4, "upper_mark_eV": -1.4}, "Bi 6s": {"electrons_per_atom": 1.8, "centre_eV": -9.23, "lower_mark_eV": -10.9, "upper_mark_eV": -1.6}, "Bi 6p": {"electrons_per_atom": 1.3, "centre_eV": -4.72, "lower_mark_eV": -6.3, "upper_mark_eV": -2.6}, "Mn 3d": {"electrons_per_atom": 4.9, "centre_eV": -4.07, "lower_mark_eV": -6.1, "upper_mark_eV": -1.4}, "O 2p": {"electrons_per_atom": 5.0, "centre_eV": -3.63, "lower_mark_eV": -6.0, "upper_mark_eV": -1.6}}, "shares_within_0.3_eV_of_the_valence_band_top_percent": {"O 2p": 53, "Mn 3d": 39, "Bi 6s": 1, "Bi 6p": 1, "the rest": 6}, "shares_within_0.3_eV_of_the_conduction_band_bottom_percent": {"Mn 3d": 56, "O 2p": 31, "Bi 6p": 2, "La 5d": 1, "Bi 6s": 1, "the rest": 10}, "shares_of_the_highest_filled_state_percent": {"O 2p": 52, "Mn 3d": 40, "Bi 6p": 1, "the rest": 7}, "shares_of_the_lowest_empty_state_percent": {"Mn 3d": 61, "O 2p": 26, "Bi 6p": 1, "La 5d": 1, "the rest": 11}, "other_spins_edge_below_the_valence_band_top_eV": 0.84, "other_spins_edge_above_the_conduction_band_bottom_eV": 2.07, "top_and_bottom_have_opposite_spins": false}, "structure": {"cell": {"a": 5.452, "b": 7.635, "c": 5.878, "beta": 90.28}, "sites": [["La", "1a", -0.0011, 0, -0.0049], ["Bi", "1a", 0.4787, 0, 0.4999], ["Bi", "1b", 0.4939, 0.5, 0.3665], ["Bi", "1b", 0.9777, 0.5, 0.8662], ["Mn", "2c", 0.4858, 0.252, 0.9324], ["Mn", "2c", 0.9862, 0.2506, 0.4349], ["O", "1a", 0.5635, 0, 0.9087], ["O", "1a", 0.8899, 0, 0.4121], ["O", "1b", 0.0803, 0.5, 0.46], ["O", "1b", 0.3894, 0.5, 0.9672], ["O", "2c", 0.1975, 0.2133, 0.751], ["O", "2c", 0.2724, 0.2048, 0.2533], ["O", "2c", 0.6976, 0.2928, 0.6153], ["O", "2c", 0.7745, 0.2936, 0.1138]], "relaxed_in": "r²SCAN+U (U = 1.7 eV on Mn)", "starting_structure": "a calculated one from the Alexandria database"}, "ground_state": {"method": "r²SCAN+U", "program": "our DFT code", "energy_above_hull_meV_per_atom": 27, "magnetic_order": "ferromagnetic"}, "notes_on_the_results": {"notes": ["The remaining notes are on the crystal's structure and ground state.", "The gap depends on the magnetic order: on the k-points of the final runs in r²SCAN+U, an order with opposed spins at +11.2 meV per Mn has a gap about 1.0 eV wider than the given order's.", "The electrons with a U may settle in several states, and this is the lowest that a search found in this cell."]}, "run_times": {"this_property": ["Our DFT code, r²SCAN+U single point with density of states (20 atoms, 120 k-points, 800-point k-mesh for the density of states, spin-polarised): 3.5 min on 16 vCPUs (AMD EPYC)."]}}